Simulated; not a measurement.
{"formula": "HfRh3", "space_group": "Pm-3m", "property": "relaxed structure and ground state", "method": {"name": "vdW-DF2", "program": "VASP 6.6.1", "in_general": "The crystal is relaxed with density functional theory in VASP, a plane-wave PAW code, using vdW-DF2, a nonlocal van der Waals functional, with spin. DFT starts from a learned potential's guess (PET-MAD or PET-OMat) where that lies near the starting structure, and from the starting structure too where the guess goes far. A few collinear magnetic orders are tried wherever a moment survives, and the relaxation keeps the starting symmetry unless such an order lowers it. All this is at 0 K, for perfectly ordered crystals, without zero-point energy, spin–orbit coupling or a Hubbard U. VASP gives the energies, forces and stresses, and our own optimiser moves the atoms and the cell, with the stress corrected for the finite cutoff."}, "values": {"volume_Å3_per_atom": 16.55, "density_g_per_cm3": 12.22, "formation_energy_eV_per_atom": -0.739, "band_gap_eV": 0.0, "magnetic_order": "none"}, "structure": {"cell": {"a": 4.046}, "sites": [["Hf", "1a", 0, 0, 0], ["Rh", "3c", 0, 0.5, 0.5]], "relaxed_in": "vdW-DF2", "starting_structure": "a measured one from the Crystallography Open Database", "before_relaxation": {"space_group": "Pm-3m", "cell": {"a": 3.911}, "sites": [["Hf", "1a", 0, 0, 0], ["Rh", "3c", 0, 0.5, 0.5]]}}, "measured": ["Measured at an unlisted temperature: a = 3.911 Å (Transactions of the American Institute of Mining, Metallurgical and Petroleum Engineers 215, 976, 1959; COD 1537856). The relaxed volume is 10.7% larger."], "notes_on_the_results": {"notes": ["Relaxed HfRh₃: space group Pm-3m, 4 atoms in the primitive cell, 16.55 Å³ per atom, 12.22 g/cm³", "Neighbours: Hf has 12 Rh at 2.86 Å [cuboctahedron]. Rh has 4 Hf at 2.86 Å and 8 Rh at 2.86 Å [cuboctahedron].", "Formation energy: −0.739 eV per atom, from hcp Hf (space group P6_3/mmc) and fcc Rh (space group Fm-3m).", "Magnetism: no moments. No lower state came from starting with parallel or opposed spins.", "Band gap (vdW-DF2): none, so it is a metal. The density of states at the Fermi level, averaged over about 0.1 eV, is 0.98 per eV per atom."]}, "run_times": {"this_calculation": ["VASP, vdW-DF2 single point, 10 runs (light settings): from 16 s (4 atoms, 432 k-points) to 2.5 min (8 atoms, 6×6×6 k-mesh, spin-polarised) on 16 vCPUs, summing to 9.1 min.", "The learned potential PET-OMat, finite-difference Hessian to precondition DFT's relaxation, 2 runs (4 atoms): 6 to 7 s each on 4 vCPUs (AMD EPYC).", "VASP, vdW-DF2 relaxation, 2 runs (4 atoms, 3 steps): 50 s (500 k-points) and 1.7 min (13×13×13 k-mesh) on 16 vCPUs.", "VASP, vdW-DF2 single point with band energies (4 atoms, 686 k-points, bands at 78 k-points): 36 s on 16 vCPUs (AMD EPYC).", "Together these used 3.3 vCPU-hours."]}}